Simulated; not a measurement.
{"formula": "GaAl3As4", "space_group": "P-43m", "property": "doping limits", "method": {"name": "r²SCAN supercells of the charged native defects, at one k-point, corrected for their size, and set against HSE06's band edges", "program": "VASP 6.6.1, with our DFT code for the band edges and the permittivity, and pydefect 0.10.1 for the correction", "known_error": "Where two crystals' limits differed by 0.75 eV or more, the one with the lower value had reached the higher measured carrier density in 26 of 26 p-type pairs, mostly against three oxides, and 36 of 47 n-type ones, and in wide gaps the limits can be too hopeful by 0.7 eV or more."}, "notes": ["The limits are from vacancies of Ga, Al and As; interstitial Ga, Al and As; the antisites As on Ga, As on Al, Ga on As, Ga on Al and Al on As. Net charges are in brackets, with any spin. With its electrons paired, each is taken at its usual charges, or, if it has none, at growing charges of both signs, up to one that is too great for it, and beyond 4 only as far as its ions' full charges lead. Unpaired electrons are tried where one of those states has a level for them. A listed state needn't be the defect's stable one anywhere in the gap, and at a high charge may include carriers that the host traps beside it. The supercell has 48 atoms, and its images lie 9.8 Å apart. There, at one mean-value k-point, away from Γ, VASP relaxed 52 defect structures with PBEsol, and then, with r²SCAN, each defect's best at each charge that it held. A relaxation stops, often at its first step in the second functional, once it is predicted to gain under 4 meV more in the first or 8 meV in the second, and that gain is counted. One that runs out of steps may have up to 50 meV left. The size correction (after Kumagai and Oba) uses a static permittivity of 11.0.", "A limit is the Fermi level at which the first of these native defects costs nothing, and says nothing of whether a dopant dissolves or is shallow.", "The remaining notes are on the crystal's structure and ground state.", "The gap in r²SCAN is typically 20 to 30% too narrow, by our tests."], "values": {"host_band_gap_eV": 1.9, "p_type_limit_above_valence_band_eV": -0.38, "n_type_limit_below_conduction_band_eV": -0.44, "growth_for_these_limits": "the best for each doping"}, "structure": {"cell": {"a": 5.677}, "sites": [["Ga", "1a", 0, 0, 0], ["Al", "3c", 0, 0.5, 0.5], ["As", "4e", 0.2504, 0.2504, 0.2504]], "relaxed_in": "r²SCAN", "starting_structure": "an ordered model of a disordered alloy, made by putting other elements into a structure from the Materials Project or the Crystallography Open Database and relaxing it with the learned potential PET-OMat"}, "ground_state": {"method": "r²SCAN", "program": "our DFT code", "energy_above_hull_meV_per_atom": 3, "magnetic_order": "none"}, "notes_on_the_results": {"notes": ["Aligned by the mean electrostatic potential, HSE06's valence-band top lies 0.21 eV below r²SCAN's, and its conduction-band bottom 0.18 eV above r²SCAN's, whose gap is 1.51 eV with the supercell's settings. The chemical potentials are bounded by the crystal's competing phases, calculated in our DFT code with r²SCAN at 0 K. Any lower form of its own formula is ignored. These energies put the crystal 3 meV per atom above its competing phases of other formulas, which is within the functional's error, so it is taken as level with them, which narrows the chemical potentials' range or fixes them.", "p-type limit: −0.38 eV, counted from the valence-band top into the gap, and so inside the band. Only with the Fermi level there would interstitial Al (3+) and As on Al (2+) cost nothing. This is with chemical potentials, counted from the elements at 0 K, of −0.48 eV for Ga, −0.83 eV for Al and −0.43 eV for As, in equilibrium with solid AlAs from the Materials Project and solid GaAs from the Materials Project.", "In that growth, with the Fermi level at the valence-band top, the formation energies, in the order in which the donors would pin it, are 1.15 eV for interstitial Al (3+), 0.77 eV for As on Al (2+), 0.86 eV for As on Ga (2+), 1.59 eV for interstitial Ga (3+), 2.42 eV for the As vacancy (3+), 1.86 eV for interstitial Ga (2+, spin 1/2), 1.93 eV for interstitial Al (2+, spin 1/2), 3.21 eV for interstitial As (3+), 2.74 eV for the As vacancy (2+, spin 1/2), 1.38 eV for As on Ga (+, spin 1/2), 1.38 eV for As on Al (+, spin 1/2), 3.08 eV for interstitial As (2+, spin 1/2), 2.39 eV for interstitial Ga (+), 2.89 eV for interstitial As (+) and 2.92 eV for the As vacancy (+). Where a defect costs more at a greater charge, by these energies it never takes that charge with the Fermi level in the gap. Interstitial Al (3+) has 4 As at 2.46 Å and 6 Al at 2.94 to 2.97 Å.", "n-type limit: −0.44 eV, counted from the conduction-band bottom into the gap, and so inside the band. Only with the Fermi level there would the Ga vacancy (3−) and Ga on As (2−) cost nothing. This is with chemical potentials, counted from the elements at 0 K, of −0.05 eV for Ga, −0.39 eV for Al and −0.86 eV for As, in equilibrium with solid AlAs from the Materials Project and solid GaAs from the Materials Project.", "In that growth, with the Fermi level at the conduction-band bottom, the formation energies, in the order in which the acceptors would pin it, are 1.32 eV for the Ga vacancy (3−), 0.88 eV for Ga on As (2−), 1.37 eV for the Al vacancy (3−), 3.85 eV for the As vacancy (4−, spin 1/2), 2.00 eV for the Ga vacancy (2−, spin 1/2), 2.03 eV for the Al vacancy (2−, spin 1/2), 3.07 eV for the As vacancy (3−), 2.10 eV for Al on As (2−), 1.42 eV for Ga on As (−, spin 1/2), 2.85 eV for the As vacancy (2−, spin 1/2), 6.14 eV for interstitial As (3−), 2.51 eV for Al on As (−, spin 1/2), 2.71 eV for the As vacancy (−), 5.59 eV for interstitial As (2−, spin 1/2) and 3.59 eV for interstitial As (−). Where a defect costs more at a greater charge, by these energies it never takes that charge with the Fermi level in the gap. Around the Ga vacancy (3−), its 4 nearest As (at first 2.46 Å away) move about 0.2 Å inwards.", "Ga on Al (2−) and Ga on Al (−) are left out, since each doesn't hold that charge here, and gives electrons to the conduction band or to distant atoms. Whether a defect holds a charge was tested only in PBEsol or r²SCAN, so a state that is left out might be held with the Fermi level between r²SCAN's band edge and HSE06's. The n-type limit lies beyond r²SCAN's own band edge, so such a state could pin the Fermi level sooner."]}, "run_times": {"this_property": ["Our DFT code, r²SCAN single point (8 atoms, 54 k-points): 6 s on 4 vCPUs (AMD EPYC).", "Our DFT code, HSE06 single point with band energies (8 atoms, 54 k-points, bands at 1 k-point): 14 s on 16 vCPUs (AMD EPYC).", "Our DFT code, r²SCAN single point with band energies (8 atoms, 5×5×5 k-mesh, bands at 4 k-points): 4 s on 4 vCPUs (AMD EPYC).", "Our DFT code, r²SCAN DFPT Γ-point phonons, permittivity and Born charges with their ground state (8 atoms, 5×5×5 k-mesh, 5×5×5 k-mesh for the density and further k-points of its own for the field's response): 24 s on 16 vCPUs (AMD EPYC).", "pydefect, finite-size charge corrections, 82 runs: 1 to 3 s each on 4 vCPUs, summing to 2.9 min.", "Its runs, timed or not, include those on the perfect crystal, and any on an element, but not those behind its hull of competing phases."]}}